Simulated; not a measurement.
{"formula": "LiN3", "space_group": "C2/m", "property": "the thermal expansion, the Grüneisen parameter, and the volume and bulk modulus when warm", "method": {"name": "quasi-harmonic phonons, starting from the crystal as relaxed in r²SCAN", "program": "The DFT code; the learned potential PET-OMAD; the learned potential PET-MAD; the learned potential PET-OMat", "settings": {"functional": "r2SCAN", "axes": false}, "run_in": "r²SCAN", "by_quantity": ["bulk modulus: r²SCAN, Reuss's bound at 300 K", "Grüneisen parameter: r²SCAN, quasi-harmonic to first order, at 300 K", "heat capacity: r²SCAN, quasi-harmonic to first order, at constant pressure, with the electrons' part, if any, at 300 K", "linear thermal expansion: r²SCAN, quasi-harmonic to first order, at 300 K; a mean over directions"], "in_general": "Phonons at a few wavevectors are calculated with the crystal pulled and pushed, after relaxing it in the chosen functional. Grüneisen's relation gives the expansion, at the volume of 0 K. Further anharmonicity and magnetic disorder are left out. For 50 simple crystals at 300 K, PBEsol and r²SCAN were typically 5–10% off measurement, and one time in ten a quarter off (Adachi, 2009; Corruccini and Gniewek, 1961; others). The DFT code gives the forces and stresses. Our own scripts take the compliance and the phonons by finite differences, and sum over the modes. Learned potentials, on structures that they relaxed, usually guide the choice of wavevectors and swelling.", "caveats": ["Learned potentials only chose its wavevectors and screened its stability.", "Here the full approximation takes each frequency as a straight line in the strain. In our test on seven cubic crystals, a fifth to a third of its rise over the first-order value came from that simplification.", "This first-order formula was chosen here over the full quasi-harmonic one because it matched measured expansions better, and this crystal may have been among those compared."]}, "caution": "Some of these results are doubtful; see the notes after them.", "structure": {"cell": {"a": 5.541, "b": 3.296, "c": 4.849, "beta": 105.03}, "sites": [["Li", "2a", 0, 0, 0], ["N", "2d", 0, 0.5, 0.5], ["N", "4i", 0.3849, 0, 0.2605]], "relaxed_in": "r²SCAN", "starting_structure": "a calculated one from the Materials Project"}, "values": {"mean_linear_thermal_expansion_at_300_K_by_r²SCAN_in_10⁻⁶/K": 48.3, "mean_linear_thermal_expansion_from_300_to_1000_K_by_r²SCAN_in_10⁻⁶/K": null, "mean_Grüneisen_parameter_at_300_K_by_r²SCAN": 1.75, "thermal_pressure_coefficient_at_300_K_by_r²SCAN_in_MPa/K": 4.56, "Reuss_bulk_modulus_at_300_K_by_r²SCAN_in_GPa": "27.4 (and 34.9 at 0 K without vibrations)", "heat_capacity_at_constant_pressure_at_300_K_by_r²SCAN_in_J/(K·mol_of_atoms)": 18.5, "volume_at_300_K_with_vibrations_by_r²SCAN_in_Å³_per_atom": "11.28 (and 10.69 without them)", "mean_linear_thermal_expansion_at_300_K_in_the_full_quasi-harmonic_approximation_by_r²SCAN_in_10⁻⁶/K": null, "share_of_the_positive_part_of_the_expansion_at_300_K_that_modes_with_a_negative_Grüneisen_parameter_cancel_by_r²SCAN_in_%": 0}, "notes_on_the_results": {"notes": ["Thermal expansion, quasi-harmonic to first order, in the DFT code with r²SCAN. The phonons are frozen waves at 7 special wavevectors, in supercells of up to 16 atoms, with the crystal pulled and pushed by up to 0.8%. As a check, a set that samples the zone more coarsely (3 special wavevectors, in supercells of up to 16 atoms) gives a mean coefficient of 48.7 × 10⁻⁶/K and a mean Grüneisen parameter of 1.76. Both sets were chosen by the learned potential PET-OMAD, which gives 72.3 × 10⁻⁶/K for the mean coefficient, on a structure that the potential relaxed and DFT didn't.", "At 300 K the mean linear coefficient is 48.3 × 10⁻⁶/K. The mean coefficient is 28.6 at 100 K, 44.0 at 200 K and 50.1 at 400 K. By 500 K its mean length has changed by over 1.7%, beyond which this first-order theory isn't trusted. At face value, and if the crystal stays solid, it gives 51.0 at 500 K, 51.9 at 700 K, 52.5 at 1000 K, 52.8 at 1300 K and an average of 51.4 from 300 to 1000 K, which isn't counted as a result. The modes and the stiffness are kept as at 0 K, so a real crystal's coefficient usually rises further when hot.", "At 300 K the coefficient is the mean Grüneisen parameter, 1.75, times the heat capacity, 2.61 J/(K cm³), over three times the bulk modulus, 31.4 GPa by Reuss's bound, all at the volume that zero-point motion gives at 0 K. The first two multiply to the thermal pressure coefficient, by which the pressure rises at fixed volume: 4.56 MPa/K. The full quasi-harmonic approximation, which lets the crystal soften as it swells, gives 71.5 × 10⁻⁶/K, which differs by over 15%, and so isn't counted as a result. In our test on alkali halides it was, in PBEsol, 30 to 60% above measurement, and in r²SCAN 10 to 25%, while the first-order value was within 10% in both. Here the full approximation takes each frequency as a straight line in the strain. In our test on seven cubic crystals, a fifth to a third of its rise over the first-order value came from that simplification.", "The lowest third of the modes, at 151 cm⁻¹ on average and with 86% of their kinetic energy on N, have a Grüneisen parameter of 2.26, and add 28.9 × 10⁻⁶/K to the mean coefficient. For the middle third (266 cm⁻¹, 61% on Li) those are 1.67 and 19.5, and for the highest (1224 cm⁻¹, 100% on N) −0.01 and 0.0. In the coarser set of wavevectors the parameters differ from these by up to 0.13, and the frequencies by up to 1%. Modes with a negative Grüneisen parameter cancel under 1% of what the rest adds. In the coarser set that share is 0%.", "Zero-point motion changes the static crystal's volume by +2.51%, and warming to 300 K by a further +2.91%, which makes 11.28 Å³ per atom. That takes the bulk modulus from the static crystal's 34.9 GPa to 27.4. The heat capacity at 300 K is 17.2 J/(K·mol of atoms) at constant volume, and 18.5 at constant pressure.", "The calculated modes' frequencies follow, in cm⁻¹ at the volume of 0 K, with each one's Grüneisen parameter under an even pressure in brackets. At q = (1/4, 1/4, 1/4), which stands for 12.5% of the zone: 106 (2.34), 141 (1.09), 146 (1.57), 177 (3.01), 202 (1.51), 212 (3.43), 253 (1.69), 380 (0.94), 658 (−0.06), 668 (0.00), 1397 (0.14), 2214 (0.15). At q = (1/4, 1/4, −1/4), which stands for 12.5% of the zone: 87 (1.66), 109 (1.11), 147 (2.88), 156 (2.31), 202 (2.79), 205 (1.95), 278 (1.99), 352 (1.07), 658 (−0.05), 668 (0.00), 1399 (0.14), 2184 (0.16). At q = (1/2, 0, 1/4), which stands for 12.5% of the zone: 89 (1.28), 136 (2.03), 153 (1.60), 193 (1.24), 198 (3.88), 222 (1.79), 260 (2.05), 353 (1.06), 656 (−0.04), 669 (−0.03), 1396 (0.14), 2224 (0.17). At q = (1/2, 0, −1/4), which stands for 12.5% of the zone: 90 (3.02), 95 (2.03), 133 (2.09), 157 (1.98), 196 (3.64), 211 (1.78), 288 (1.55), 380 (0.91), 655 (−0.04), 674 (0.00), 1400 (0.15), 2173 (0.18). At q = (3/4, 1/4, 1/4), which stands for 12.5% of the zone: 147 (2.27), 166 (2.29), 186 (2.27), 206 (1.55), 235 (2.08), 250 (1.58), 277 (1.47), 298 (1.55), 662 (−0.01), 672 (−0.02), 1395 (0.14), 2146 (0.16). At q = (3/4, 1/4, −1/4), which stands for 12.5% of the zone: 124 (2.34), 151 (2.14), 171 (2.54), 215 (3.31), 219 (1.69), 232 (2.04), 287 (0.86), 361 (1.01), 662 (−0.01), 672 (−0.02), 1397 (0.14), 2127 (0.16). At q = (0, 1/2, 1/4), which stands for 25.0% of the zone: 130 (2.12), 159 (2.38), 195 (3.31), 205 (2.01), 217 (1.67), 251 (1.46), 276 (1.37), 325 (1.25), 665 (−0.05), 670 (0.03), 1396 (0.14), 2135 (0.15). Here q is in the reciprocal axes of the conventional cell.", "In DFT the crystal is stable at the wavevectors that were calculated, near the volume that zero-point motion gives it. It is stable throughout the zone in the learned potential PET-OMAD, on a structure that the potential relaxed and DFT didn't. But in the learned potentials PET-MAD and PET-OMat, which relax the structure in place of DFT, the crystal has imaginary modes of 54i and 52i cm⁻¹ at rest or under a slight strain. None of the distortions that DFT tried, frozen in with nothing relaxed, lowers its energy noticeably. If it has a very soft mode after all, DFT's wavevectors miss what that adds. Left out are defects, melting and other changes of phase, and any anharmonicity beyond the modes' shift with strain."], "on_the_method": {"caveats": ["In DFT the crystal is stable at the wavevectors that were calculated, near the volume that zero-point motion gives it. It is stable throughout the zone in the learned potential PET-OMAD, on a structure that the potential relaxed and DFT didn't. But in the learned potentials PET-MAD and PET-OMat, which relax the structure in place of DFT, the crystal has imaginary modes of 54i and 52i cm⁻¹ at rest or under a slight strain.", "The full quasi-harmonic approximation, which lets the crystal soften as it swells and here, as a simplification, takes each frequency as a straight line in the strain, gives 71.5 × 10⁻⁶/K, which differs by over 15%, and so isn't counted as a result. In our test on alkali halides it was, in PBEsol, 30 to 60% above measurement, and in r²SCAN 10 to 25%, while the first-order value was within 10% in both."]}}, "run_times": {"this_calculation": ["The learned potential PET-OMAD, relaxation, and quasi-harmonic phonons in supercells (4-atom unit cell): 37 s on 4 vCPUs (AMD EPYC).", "The learned potential PET-MAD, relaxation, and quasi-harmonic phonons in supercells (4-atom unit cell): 65 s on 4 vCPUs (AMD EPYC).", "The learned potential PET-OMat, relaxation, and quasi-harmonic phonons in supercells (4-atom unit cell): 51 s on 4 vCPUs (AMD EPYC).", "The learned potential PET-MAD, search for soft phonons and shears in small supercells, with nothing relaxed (4-atom unit cell, 33 irreducible q-points): 51 s on 4 vCPUs (AMD EPYC).", "The learned potential PET-OMat, search for soft phonons and shears in small supercells, with nothing relaxed (4-atom unit cell, 33 irreducible q-points): 42 s on 4 vCPUs (AMD EPYC).", "r²SCAN single point, 4 runs (16 atoms, 242 k-points): 4 to 7 s each on 16 vCPUs, summing to 23 s.", "r²SCAN single point, 99 runs: from 3 s (4 atoms, 605 k-points) to 12 s (16 atoms, 60 k-points) on 4 vCPUs (AMD EPYC), summing to 13 min.", "Together these used 74 vCPU-minutes."]}}